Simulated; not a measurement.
{"formula": "CaH2P4O12", "space_group": "P2_1/c", "property": "band gap", "method": {"name": "HSE06, without phonons or spin–orbit coupling, but for the values that name the coupling", "program": "dft"}, "values": {"band_gap_eV": 7.78, "gap_type": "direct", "valence_top_at": "Γ", "conduction_bottom_at": "Γ", "least_direct_gap_eV": 7.78, "band_gap_with_spin_orbit_eV": 7.78}, "structure": {"cell": {"a": 5.71, "b": 9.687, "c": 8.859, "beta": 92.49}, "sites": [["Ca", "2a", 0, 0, 0], ["H", "4e", 0.1937, 0.0434, 0.331], ["P", "4e", 0.288, 0.7126, 0.8022], ["P", "4e", 0.3862, 0.2222, 0.4382], ["O", "4e", 0.1385, 0.6931, 0.3858], ["O", "4e", 0.1776, 0.1286, 0.396], ["O", "4e", 0.1883, 0.5859, 0.7274], ["O", "4e", 0.3276, 0.1314, 0.9565], ["O", "4e", 0.4217, 0.6949, 0.1824], ["O", "4e", 0.4998, 0.6549, 0.9121]], "relaxed_in": "r²SCAN", "starting_structure": "a measured one from the Crystallography Open Database"}, "ground_state": {"method": "r²SCAN", "program": "dft", "energy_above_hull_meV_per_atom": 0, "band_gap_eV": 6.6, "magnetic_order": "none"}, "notes_on_the_results": {"notes": ["Spin–orbit coupling doesn't change the gap in r²SCAN on this structure, and so is taken not to change HSE06's."], "on_the_method": {"known_error": "In our tests on 19 crystals other than halides to which it gave over 6 eV, HSE06 missed the measured gap, mostly an edge of absorption, by 0.65 eV on average, and was usually too narrow."}}, "run_times": {"this_property": ["HSE06 single point with band energies (38 atoms, 12 k-points, bands at 6 k-points): 39 s on 16 vCPUs (AMD EPYC).", "r²SCAN+SOC single point with band energies (38 atoms, 24 k-points, with a search for the band edges over many further k-points): 36 s on 16 vCPUs (AMD EPYC).", "Together these used 20 vCPU-minutes.", "Of these, the runs added for a study of the band edges with spin–orbit coupling (methods run: r²SCAN+SOC) used 9.6 vCPU-minutes.", "A calculation may also rest on runs that weren't added for it."]}}